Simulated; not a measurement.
{"formula": "Rb4PoS", "space_group": "R-3m", "property": "effective masses", "method": {"name": "r²SCAN+rVV10 without spin–orbit coupling or phonons, as the bare bands' conductivity masses, averaged over each edge's carriers at 300 K", "program": "The DFT code and BoltzTraP2 26.3.1"}, "notes": ["A carrier's mass is the harmonic mean over directions.", "The distance to the next band is the least at one k-point, among the states within 0.1 eV of the edge.", "Spin–orbit coupling on its heavy atoms can change the masses markedly.", "Values are capped at 50 mₑ. A heavier mass is only rough, and the interpolation's noise can make it far too light.", "Coordinates of k are in the reciprocal axes of the conventional cell.", "The remaining notes are on the crystal's structure and ground state.", "Nearly all the compounds of Po from which the hull is built are copies of like elements' compounds, so a missing competing phase is likelier than usual.", "Without spin–orbit coupling, the gap in r²SCAN+rVV10 of a compound of Pb, Bi or Po can be far wider than the real one, as it is in PbTe and Bi₂Te₃.", "With spin–orbit coupling a gap in r²SCAN+rVV10 is usually too narrow, so it needn't be nearer the real one than the gap without."], "caution": "Some of these results are doubtful; see the notes after them.", "structure": {"cell": {"a": 5.781, "c": 28.379}, "sites": [["Rb", "6c", 0, 0, 0.1329], ["Rb", "6c", 0, 0, 0.3836], ["Po", "3a", 0, 0, 0], ["S", "3b", 0, 0, 0.5]], "relaxed_in": "r²SCAN+rVV10", "starting_structure": "a guess, made by putting other elements into another crystal's structure, with its cell estimated from like compounds, by learned potentials and a fit to DFT's volumes"}, "values": {"electron_mass_mₑ": 0.31, "electron_masses_by_direction_mₑ": {"in the ab plane": 0.31, "along c": 0.3}, "electron_density_of_states_mass_mₑ": 0.3, "effective_density_of_conduction_states_at_300_K_per_cm3": 4.2e+18, "conduction_bottom_at": "Γ", "distance_to_the_next_conduction_band_eV": 1.89, "hole_mass_mₑ": 5.5, "hole_masses_by_direction_mₑ": {"in the ab plane": 3.8, "along c": "over 50"}, "hole_density_of_states_mass_mₑ": 13, "effective_density_of_valence_states_at_300_K_per_cm3": 1.1e+21, "valence_top_at": "zone-boundary point k = (0, 0.5, 1)", "distance_to_the_next_valence_band_eV": 0.0}, "ground_state": {"method": "r²SCAN+rVV10", "program": "dft", "energy_above_hull_meV_per_atom": 30, "magnetic_order": "none"}, "notes_on_the_results": {"notes": ["Holes, whose edge lies at the zone-boundary point k = (0, 0.5, 1): 3.75 mₑ in the ab plane and 120 along c, with a harmonic mean of 5.53. Their density-of-states mass, with all bands and valleys, is 12.8 mₑ. At the edge's own wavevector, the next band lies 0.20 eV lower. Among the states within 0.1 eV of the edge, that vertical distance falls to zero.", "With spin–orbit coupling the valence top is at Γ, so the holes' masses may differ from these."], "on_the_method": {"known_error": "We have no test on bands as narrow as its holes', whose masses depend strongly on the functional, and whose real carriers often hop as small polarons."}}, "run_times": {"this_property": ["r²SCAN+rVV10 single point with band energies, 3 runs (6 atoms, 32 k-points): from 21 s (bands at 22 k-points) to 33 s (bands at 84 k-points) on 4 vCPUs (Intel Xeon), summing to 81 s.", "r²SCAN+rVV10 single point with band energies, 3 runs (6 atoms, 32 k-points): from 14 s to 23 s (both of those: bands at 320 k-points) on 16 vCPUs (Intel Xeon), summing to 53 s.", "BoltzTraP2, band interpolation and Boltzmann transport (6 atoms, 4 bands, 273 irreducible k-points): 9 s on 4 vCPUs (AMD EPYC).", "Together these used 20 vCPU-minutes."]}}